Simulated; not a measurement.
{"formula": "Mn5Ga3", "space_group": "Cmmm", "property": "magnetic ground state among collinear orders", "method": {"name": "r²SCAN", "program": "dft", "known_error": "On metals of V to Ni other than oxides and halides in our tests, it told rightly whether a magnet has a net moment or is an antiferromagnet in 82 of 96, made strong magnets' net moments 14% too large on average, and gave moments to 13 of 22 that have no magnetic order. Its competing phases and elements may have used one too. Put on one zero, their energies agreed within 0.13 meV per atom in nine of ten, but about one magnetic run in fifty ended in another state."}, "notes": ["The moments are spins alone, and a site's is that within a sphere whose radius is about 0.4 of its atom's shortest bond.", "A label such as Mn1 counts that element's sites, in the structure's order.", "r²SCAN can give a metal moments that are too large, or that the real one lacks, and can choose the wrong order.", "r²SCAN's large moments on Mn made several metals' volumes over 5% too large in our tests."], "caution": "Some of these results are doubtful; see the notes after them.", "structure": {"cell": {"a": 7.321, "b": 7.878, "c": 3.927}, "sites": [["Mn", "2a", 0, 0, 0], ["Mn", "4e", 0.25, 0.25, 0], ["Mn", "4h", 0.2567, 0, 0.5], ["Ga", "2b", 0.5, 0, 0], ["Ga", "4j", 0, 0.2375, 0.5]], "relaxed_in": "r²SCAN", "starting_structure": "a calculated one from the Alexandria database"}, "values": {"magnetic_order": "antiferromagnetic", "kind_of_order_is_decided_in_this_method": true, "net_moment_μB_per_formula_unit": 0.0, "site_moments_μB": {"Mn1": [3.54, -3.54], "Mn2": [3.43, -3.43], "Mn3": [3.47, -3.47], "Ga2": [0.04, -0.04]}, "list_of_orders": [{"order": "the ground state's order (spins opposed in half of the Mn1–Mn2 pairs at 2.72 Å, half of the Mn1–Mn3 pairs at 2.75 Å and none of the Mn2–Mn3 pairs at 2.81 Å)", "energy_meV_per_magnetic_atom": -60}, {"order": "spins opposed in half of the Mn1–Mn2 pairs at 2.72 Å, half of the Mn1–Mn3 pairs at 2.75 Å and half of the Mn2–Mn3 pairs at 2.81 Å", "energy_meV_per_magnetic_atom": -52}, {"order": "spins opposed in all of the Mn1–Mn2 pairs at 2.72 Å, all of the Mn1–Mn3 pairs at 2.75 Å and none of the Mn2–Mn3 pairs at 2.81 Å", "energy_meV_per_magnetic_atom": -45}, {"order": "parallel spins", "energy_meV_per_magnetic_atom": 0}]}, "ground_state": {"method": "r²SCAN", "program": "dft", "energy_above_hull_meV_per_atom": 25}, "notes_on_the_results": {"notes": ["By their coarse meshes of k-points, the list's energies can be several meV off.", "Spins are opposed in half of the Mn1–Mn2 pairs at 2.69 Å and in half of the Mn1–Mn3 pairs at 2.72 Å. The spins form (100) layers 1.8 Å apart, two up and two down.", "This is the lowest state found from 30 collinear starts. The list's distances and energies, per Mn, are from rougher runs with fewer k-points, on one structure close to the final one. With the two compared states relaxed and with the full k-points, this state lies 62 meV per Mn below parallel spins. The list leaves out further states, from −32 up.", "By our own fit to the orders' energies, the couplings compete. So a non-collinear order, which this search leaves out, may be lower.", "In its magnetic order, a distortion shifts atoms by up to 0.09 Å, which is averaged out in the structure that is given."]}}